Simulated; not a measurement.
{"formula": "NiPdGe", "space_group": "P-62m", "property": "Bader charges", "method": {"name": "r²SCAN, with Bader's analysis of the density", "program": "our DFT code", "known_error": "In our tests on over 100 crystals, our DFT code's and VASP's mean charges of an element differed by 0.01 e in the median, and by about 0.3 e at most, in perchlorates, where our DFT code's match a calculation with all the electrons."}, "notes": ["Sites are numbered by element in the order of the structure's list, and are given only where an element's atoms differ by 0.05 e or more.", "A Bader charge is not an oxidation state: in a salt it's usually smaller, and in an alloy it also counts how the atoms share the space.", "Our own script averages the atoms' charges, and gives any maximum of the density on a bond between two like atoms of a non-metal or metalloid to those atoms.", "Electrons between the atoms, as in an electride, count as an atom's unless the density has a maximum there."], "caution": "The crystal's structure or ground state is in some doubt; see the notes after the results.", "values": {"mean_charges_e": {"Ni": -0.01, "Pd": -0.23, "Ge": 0.24}, "charges_of_unlike_sites_e": {"Ge1": 0.18, "Ge2": 0.28}, "mean_basin_volumes_Å3": {"Ni": 11.4, "Pd": 15.9, "Ge": 12.9}}, "structure": {"cell": {"a": 6.224, "c": 3.586}, "sites": [["Ni", "3f", 0.2524, 0, 0], ["Pd", "3g", 0.5964, 0, 0.5], ["Ge", "1b", 0, 0, 0.5], ["Ge", "2c", "1/3", "2/3", 0]], "relaxed_in": "r²SCAN", "starting_structure": "a calculated one from the Alexandria database"}, "ground_state": {"method": "r²SCAN", "program": "our DFT code", "energy_above_hull_meV_per_atom": 42, "magnetic_order": "none"}, "notes_on_the_results": {"notes": ["The remaining notes are on the crystal's structure and ground state.", "The crystal lies 42 meV per atom above another structure of this formula, one from the Materials Project in space group P4/nmm."]}, "run_times": {"this_property": ["Our DFT code, r²SCAN single point with Bader charges (9 atoms, 896 k-points): 78 s on 4 vCPUs (Intel Xeon)."]}}